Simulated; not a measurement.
{"formula": "Bi3B5O12", "space_group": "Pnma", "property": "refractive index and optical absorption", "method": {"name": "r²SCAN with spin–orbit coupling, by independent particles, with the shift that would give HSE06's gap without the coupling, and without excitons, local fields or phonons", "program": "dft", "known_error": "In our tests it missed 15 measured gaps of compounds of Tl, Pb or Bi by 0.4 eV on average, mostly too low, and eight refractive indices were 4% too high."}, "notes": ["Each transition is smeared by 0.1 eV, which limits how well an onset is placed.", "Local fields would lower the index and the absorption most for light polarised perpendicular to its layers. In our tests on four layered semiconductors, that index less the one within the layers was 0.2 to 0.6 too high, so a large birefringence may be half the real one, and a small one many times too small or of the wrong sign.", "The remaining notes are on the crystal's structure and ground state.", "Without spin–orbit coupling, a wide gap in r²SCAN+rVV10 of an oxide of Bi is typically within about 10% of the measured edge of absorption.", "With spin–orbit coupling a gap in r²SCAN+rVV10 is usually too narrow, so it needn't be nearer the real one than the gap without."], "caution": "The crystal's structure or ground state is in some doubt; see the notes after the results.", "values": {"refractive_index_at_long_wavelengths": 1.98, "electronic_permittivity": 3.91, "refractive_index_at_589_nm": 2.03, "refractive_index_at_589_nm_by_polarisation": {"along a": 1.98, "along b": 2.03, "along c": 2.07}, "birefringence_at_long_wavelengths": 0.081, "birefringence_at_589_nm": 0.089, "abbe_number": 28, "onset_of_direct_absorption_at_1_per_μm_eV": 4.42, "onset_above_band_gap_eV": 0.16, "onset_of_direct_absorption_at_10_per_μm_eV": 4.85, "direct_absorption_at_589_nm_per_μm": 0, "efficiency_of_an_ideal_solar_cell_0.5_μm_thick_by_direct_absorption_percent": 0.0}, "structure": {"cell": {"a": 6.524, "b": 7.714, "c": 18.446}, "sites": [["Bi", "4c", 0.0374, 0.25, 0.1857], ["Bi", "8d", 0.0136, 0.5149, 0.5968], ["B", "4c", 0.2043, 0.25, 0.9888], ["B", "4c", 0.3315, 0.25, 0.4812], ["B", "4c", 0.4352, 0.25, 0.6109], ["B", "8d", 0.1285, 0.5954, 0.2313], ["O", "4c", 0.0291, 0.25, 0.0405], ["O", "4c", 0.1378, 0.25, 0.9141], ["O", "4c", 0.1849, 0.25, 0.4265], ["O", "4c", 0.276, 0.25, 0.5532], ["O", "4c", 0.3399, 0.25, 0.1476], ["O", "4c", 0.3789, 0.25, 0.7692], ["O", "8d", 0.1126, 0.5932, 0.1569], ["O", "8d", 0.1488, 0.057, 0.2666], ["O", "8d", 0.1739, 0.5914, 0.5011]], "relaxed_in": "r²SCAN+rVV10", "starting_structure": "a calculated one from the Materials Project"}, "ground_state": {"method": "r²SCAN+rVV10", "program": "dft", "energy_above_hull_meV_per_atom": 16, "magnetic_order": "none"}, "notes_on_the_results": {"notes": ["Every transition is moved up by 0.80 eV, which without the coupling would make the least direct gap 4.90 eV, as in HSE06. The coupling narrows r²SCAN's least direct gap by 0.49 eV, to 3.61 eV, which the shift makes 4.42 eV. It narrows r²SCAN's band gap by 0.44 eV, and the same change turns the 4.70 eV in HSE06 into 4.26 eV.", "The polarisations' onsets lie close together: their spread, from where one reaches 1 per μm to where all do, is 0.04 eV.", "Up to 11 eV, the mean ε₂, smoothed, has peaks of 4.3 at 5.6 eV and 4.2 at 7.5 eV.", "Without the coupling, by the same functional and shift, absorption would reach 1 per μm at 5.03 eV, which is 0.33 eV above its band gap of 4.70 eV; the spread between polarisations would be 0.10 eV; the index at 589 nm would be 1.99; the Abbe number would be 34.3; a film's efficiency would be 0.0%.", "The remaining notes are on the crystal's structure and ground state.", "The ground state's band edges weren't searched for again with spin–orbit coupling, so its gap with that may be too wide."]}, "run_times": {"this_property": ["r²SCAN single point, 2 runs (80 atoms): 17 s (12 k-points) and 36 s (48 k-points) on 16 vCPUs (AMD EPYC).", "r²SCAN single point with band energies, 3 runs (80 atoms, 12 k-points): from 23 s (bands at 7 k-points) to 51 s (bands at 22 k-points) on 16 vCPUs, summing to 1.7 min.", "HSE06 single point with band energies (80 atoms, 9 k-points, bands at 11 k-points): 1.7 min on 32 vCPUs (AMD EPYC).", "r²SCAN+SOC single point with band energies (80 atoms, 12 k-points, with a search for the band edges over many further k-points): 92 s on 16 vCPUs (AMD EPYC).", "r²SCAN+SOC single point with independent-particle optics (80 atoms, 30 k-points, 240-point k-mesh for the optics, 422 empty bands): 4.8 h on 32 vCPUs (Intel Xeon).", "r²SCAN single point with independent-particle optics, 2 runs (80 atoms, 211 empty bands): 17 min (30 k-points, 240-point k-mesh for the optics) and 21 min (24 k-points) on 16 vCPUs (AMD EPYC).", "Together these used 167 vCPU-hours."]}}